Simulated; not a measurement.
{"formula": "Cu2HgSiTe2S2", "space_group": "C2", "property": "point defect", "of": {"defect": "Te vacancy"}, "method": {"name": "DD-RSH-CAM supercell at one k-point, with the atoms held where r²SCAN left them after a search in PBEsol, and corrected for its size", "program": "VASP 6.6.1, with our DFT code for the band gap and the permittivities, and pydefect 0.10.1 for the correction", "known_error": "Seven anion vacancies' levels were 0.2 eV from measured ones on average."}, "notes": ["Charges from +2 to −2 were calculated, in a supercell of 48 atoms whose images lie 10.8 Å apart. There, at one mean-value k-point, away from Γ, VASP relaxed 14 defect structures with PBEsol, and then, with r²SCAN, the best at each charge that the defect held. A relaxation stops, often at its first step in the second functional, once it is predicted to gain under 4 meV more in the first or 8 meV in the second, and that gain is counted. One that runs out of steps may have up to 50 meV left. The size correction (after Kumagai and Oba) uses a static permittivity of 12.1 to 15.4 by axis, from our DFT code's perturbation theory with r²SCAN. That functional gives this crystal a direct gap of only 0.39 eV, so the permittivity is a rough one, from a coarse k-mesh that avoids the points of high symmetry.", "VASP then ran DD-RSH-CAM on four of the defect's structures and on the perfect cell, with the atoms held. Those are the states that were stable in r²SCAN or might become so, and the hybrid hasn't tested any other charge. The valence-band top is the perfect cell's highest level, moved by r²SCAN's step from its k-point to the true top, and the gap of 1.3 eV is DD-RSH-CAM's by our DFT code. These values leave out spin–orbit coupling, which narrows the ground state's gap by 0.04 eV. DD-RSH-CAM's share of exact exchange falls from 100% at short range to 9% at long range, which is the inverse of the crystal's electronic permittivity, and is half way between at 0.4 Å. In our tests DD-RSH-CAM gives Cu₂O its measured gap, but makes those of CuCl, CuBr and CuI 0.5 to 0.8 eV too wide.", "The remaining notes are on the crystal's structure and ground state.", "r²SCAN puts Cu's and Ag's filled d levels too high, so such a compound's gap is typically 0.6 to 1.1 eV too narrow, and can close."], "caution": "Some of these results are doubtful; see the notes after them.", "values": {"host_band_gap_eV": 1.29, "stable_charges": [2, 0, -1], "further_charges_may_be_stable": true, "transition_levels": [{"charges": "+2/0", "above_valence_band_eV": 0.11, "below_conduction_band_eV": 1.18}, {"charges": "0/-1", "above_valence_band_eV": 0.99, "below_conduction_band_eV": 0.3}]}, "structure": {"cell": {"a": 12.314, "b": 5.816, "c": 5.8, "beta": 116.01}, "sites": [["Cu", "4c", 0.2499, 0, 0.3033], ["Hg", "2a", 0, 0.5007, 0], ["Si", "2b", 0, 0.0482, 0.5], ["Te", "4c", 0.1412, 0.7927, 0.861], ["S", "4c", 0.1261, 0.2376, 0.4032]], "relaxed_in": "r²SCAN", "starting_structure": "a calculated one from the Open Quantum Materials Database"}, "ground_state": {"method": "r²SCAN", "program": "our DFT code", "energy_above_hull_meV_per_atom": 76, "magnetic_order": "none"}, "notes_on_the_results": {"notes": ["Those differ slightly, which adds to the error of any difference between the runs, and can by itself fail a check.", "As the Fermi level rises through the gap, the defect's charge goes from +2 to 0, then −1. (+2/0) lies 0.11 eV above the valence-band top and 1.18 eV below the conduction-band bottom. It takes more than one electron at once, and there the charge +1 lies at most 0.11 eV higher (which is what a free hole adds to the charge of 0), so the size of any negative U isn't known. (0/−1) lies 0.99 eV above the valence-band top and 0.30 eV below the conduction-band bottom.", "Counting from the valence-band top, the study from r²SCAN's energies, in HSE06's gap of 1.0 eV, has (0/−1) at 0.83 eV. That puts (0/−1) 0.18 eV below HSE06's conduction-band bottom.", "At a charge of +2, its nearest Si (at first 2.53 Å away) moves about 0.6 Å outwards, its 2 nearest Cu (at first 2.60 Å away) move about 0.5 Å outwards, and its nearest Hg (at first 2.79 Å away) moves about 0.45 Å outwards. At a charge of 0, one Hg atom nearby moves 2.2 Å towards the site, and then has 1 Si at 2.55 Å, 1 Cu at 2.80 Å and 1 Te at 2.99 Å. At a charge of −1, with one unpaired electron and 45% of the atoms' spin on one Si and one Hg, one Hg atom nearby moves 2.6 Å, into the empty site, and then has 1 Si at 2.67 Å and 2 Cu at 2.72 to 2.86 Å.", "That near the valence-band top, and at so high a charge, (+2/0) may not lie in the gap at all, given the error of the correction for the cell's size.", "At a charge of −1 it has in effect become Hg on Te's site beside a vacancy of Hg. No barrier to that change was calculated, so a plain vacancy may persist, with other levels. Only the nearest neighbours are listed, so longer bonds may be left out."]}, "run_times": {"this_property": ["Our DFT code, r²SCAN DFPT permittivity and Born charges with their ground state (8 atoms, 216 k-points, further k-points of its own for the field's response): 97 s on 16 vCPUs (AMD EPYC).", "Our DFT code, RPA@r²SCAN dielectric matrix at one q-point with its ground state (8 atoms, 4 k-points, 779 empty bands, 150 eV screening cutoff): 18 s on 16 vCPUs (AMD EPYC).", "Our DFT code, DD-RSH-CAM single point (8 atoms, 75 k-points): 81 s on 16 vCPUs (AMD EPYC).", "Our DFT code, DD-RSH-CAM's screened stand-in single point with band energies (8 atoms, 75 k-points, bands at 2 k-points): 2.0 min on 16 vCPUs (AMD EPYC).", "Our DFT code, r²SCAN single point (8 atoms, 48 k-points): 9 s on 4 vCPUs (AMD EPYC).", "Our DFT code, HSE06 single point with band energies (8 atoms, 75 k-points, bands at 2 k-points): 3.2 min on 16 vCPUs (Intel Xeon).", "Our DFT code, r²SCAN single point with band energies (8 atoms, 5×5×5 k-mesh, bands at 4 k-points): 17 s on 4 vCPUs (AMD EPYC).", "Our DFT code, r²SCAN DFPT permittivity and Born charges with their ground state (8 atoms, 50 k-points): 2.5 min on 16 vCPUs (AMD EPYC).", "Our DFT code, r²SCAN DFPT Γ-point phonons with their ground state (8 atoms, 50 k-points): 13 min on 16 vCPUs (Intel Xeon).", "pydefect, finite-size charge corrections, 17 runs: 2 to 3 s each on 4 vCPUs (AMD EPYC), summing to 42 s.", "Its runs, timed or not, include those on the perfect crystal, and the semilocal search for the defect's structures."]}}